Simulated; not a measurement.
{"step": "BF3* → BF2* + F*", "face": "Ru(0001)", "about": "Part of a network of reactions for the thermal atomic layer deposition of Ru on itself. The slab was cut from the crystal at rev-vdW-DF2's lattice (a = 2.711, c = 4.276 Å), and is 6.4 Å thick, with its lowest 50% of atoms held. In rev-vdW-DF2's tests of this slab with Cl, CO and an adatom, a finer k-mesh than the energies' moved an energy of adsorption by up to 0.01 eV (0.5%), a wider cell (where the site was the same) by 0.01 eV (0.6%), and more held layers by 0.07 eV (3.3%), where the percentages are of those energies' mean size.", "method": "Plane-wave PAW DFT in our DFT code. rev-vdW-DF2 made the structures and vibrations, from starts that learned potentials proposed, and r²SCAN+rVV10, optB88-vdW and RPBE are single points on those structures. optB88-vdW is close kin to rev-vdW-DF2, so their agreement shows little, and RPBE has no dispersion, so it binds large fragments too weakly. A star marks what is adsorbed. Each fragment is alone in its cell on a clean face, where a film that grows is crowded and rough. Energies are electronic, with no zero-point energy unless they say so. The slab is Ru64, with its lowest 32 atoms held, in a cell of 1.02 nm² by 22.5 Å, with a dipole correction. Its k-mesh is 2×2 shifted for structures and 3×3 shifted for energies, which are extrapolated from a Gaussian smearing of 0.2 eV. Each energy had a search for lower electronic states. rev-vdW-DF2's also tested for a magnet, and the other methods have spin only where it found one. Wavenumbers are with the slab held still, so by the reduced mass the stretch of a bond to one of its atoms is too low, by up to about half where that atom is much the lighter. Reactants and products are each at their lowest found, and apart, from runs that aren't among those timed here. Free molecules and solids were relaxed in rev-vdW-DF2 too, in cells and meshes of their own, and each method has one cutoff for them and the slab. Atoms count as bonded within 1.22 times the sum of their covalent radii plus 0.1 Å, and hollows of different stacking aren't told apart.", "search": "The learned potential PET-MAD began 18 scans and 40 guesses with the bonds half made, and refined the lowest, which it also tried at 24 other places. Another learned potential climbed from 32 copies of the lowest tops. DFT tried 4 of the lowest paths, and a lower one may exist. Moves between sites and conformers are taken to be faster than the step. One calculator jumped between all these structures, which is the likely cause of any warning on its trajectory's energy.", "known_errors": ["Against 15 barriers of small molecules on Ru, Rh, Ir and NiAl, derived from measurements (three are those of functionals that match molecular beams, one of them RPBE), the mean absolute error was 0.41 eV (46% of the mean size) in rev-vdW-DF2, 0.50 (55%) in r²SCAN+rVV10, 0.35 (39%) in optB88-vdW and 0.16 (18%) in RPBE. On average rev-vdW-DF2 put the 7 from the gas 0.56 eV (77%) too low, the 5 splittings on the surface 0.29 eV (31%) too low and the 3 recombinations 0.28 eV (22%) too high. In rev-vdW-DF2, 29 differences between them of over 0.2 eV (0.87 on average) were 58% off, and 86% had the right sign. So rev-vdW-DF2 missed our pass mark (0.2 eV and 25%, with differences under 50% off and 85% right in sign). RPBE met it. Trends between faces are barely tested. No measured case had a halogen, a precursor or a large ligand, or was on Mo or a silicide.", "A random 162 steps were searched again on PET-MAD alone, about three times as hard and from another seed. In rev-vdW-DF2 its top was over 0.1 eV lower (about 14% of a typical barrier) in 24, and that much higher in 11. Only 10 of the lower ones were converged saddles that lead to the products, and those were at most 0.5 eV lower.", "As a test of the program alone, VASP made r²SCAN+rVV10 single points on the same structures for 1099 steps of smaller fragments without spin. Its barriers differed from our DFT code's by a mean 0.004 eV (0.6% of their mean size), and by at most 0.03."], "outcome": "The top is a saddle that was converged on DFT's forces, with a negative curvature along its mode. DFT relaxations from its two sides gave the structures before and after it. Those could stop at 0.05 eV/Å, so either may be a shelf and no true minimum.", "top_above_the_reactants_eV": {"rev-vdW-DF2": 0.67, "r²SCAN+rVV10": 0.57, "optB88-vdW": 0.7, "RPBE": 1.05, "range": "0.48 eV, 64% of their mean size (0.13 eV without RPBE)"}, "top_above_the_free_molecule_eV": {"rev-vdW-DF2": 0.47, "r²SCAN+rVV10": 0.25, "optB88-vdW": 0.44, "RPBE": 1.16, "range": "0.91 eV, 157% of their mean size (0.22 eV without RPBE)", "signs": "agree"}, "reaction_energy_eV": {"rev-vdW-DF2": 0.52, "r²SCAN+rVV10": 0.38, "optB88-vdW": 0.56, "RPBE": 0.88, "range": "0.50 eV, 85% of their mean size (0.18 eV without RPBE)", "signs": "agree"}, "rates": {"about": "By transition-state theory, at kT/h over the highest in free energy of the top and the two sides, with no tunnelling, diffusion or count of equivalent paths. Where two fragments meet, a constant is per site, and is to be multiplied by both coverages. The adsorbate's atoms vibrate harmonically on a rigid slab, with imaginary modes and those under 50 cm⁻¹ raised to that, which understates the entropy of what is loosely bound.", "°C": [200, 300, 400], "forward": {"rev-vdW-DF2_zero_point_change_to_the_top_eV": -0.06, "rev-vdW-DF2_prefactor_over_the_top_at_300_°C_per_s": "1.4e+11", "log10_rate_constant_per_s": {"rev-vdW-DF2": [4.6, 5.8, 6.6], "r²SCAN+rVV10": [5.8, 6.7, 7.4], "optB88-vdW": [4.3, 5.5, 6.4], "RPBE": [0.6, 2.5, 3.8], "range": [5.2, 4.2, 3.6], "range_without_RPBE": [1.5, 1.2, 1.0]}}, "backward": {"rev-vdW-DF2_zero_point_change_to_the_top_eV": 0.0, "rev-vdW-DF2_prefactor_over_the_top_at_300_°C_per_s": "1.3e+12", "log10_rate_constant_per_s": {"rev-vdW-DF2": [10.4, 10.7, 10.9], "r²SCAN+rVV10": [10.1, 10.5, 10.7], "optB88-vdW": [10.5, 10.8, 11.0], "RPBE": [10.3, 10.6, 10.8], "range": [0.4, 0.3, 0.3], "range_without_RPBE": [0.4, 0.3, 0.3]}}, "from_the_gas": {"about": "Of an ideal gas that is trapped at every collision, and then either leaves or takes this step, on 15 sites a nm².", "collisions_per_site_and_s_at_10_Pa": [9800.0, 8900.0, 8200.0], "log10_chance_per_collision": {"rev-vdW-DF2": [-8.2, -7.2, -6.5], "r²SCAN+rVV10": [-5.8, -5.3, -4.8], "optB88-vdW": [-7.8, -6.9, -6.2], "RPBE": [-15.5, -13.3, -11.6], "range": [9.7, 8.0, 6.8], "range_without_RPBE": [2.4, 1.9, 1.7]}}}, "in_rev-vdW-DF2": {"apart": {"BF3*": "no bond to the slab", "F*": "F to 3 Ru", "BF2*": "B to 1 Ru"}, "along_the_path": {"before": {"eV_against_the_top_on_the_structures_mesh": -0.6, "parting_B2–F4_Å": 1.38, "bonded": "no bond to the slab"}, "top": {"eV_against_the_top_on_the_structures_mesh": 0.0, "parting_B2–F4_Å": 2.25, "bonded": "F to 1 Ru (×2); B to 1 Ru"}, "after": {"eV_against_the_top_on_the_structures_mesh": -0.01, "parting_B2–F4_Å": 2.65, "bonded": "B to 1 Ru; F to 1 Ru"}}, "at_the_top": {"bonds_to_the_slab_Å": {"F1–Ru(s)": [2.4], "B2–Ru(s)": [2.15], "F4–Ru(s)": [1.99]}, "own_bonds_Å": {"F1–B2": 1.39, "B2–F3": 1.32}, "bader_charge_e": -0.69, "bader_charges_e": {"F1": -0.82, "B2": 1.59, "F3": -0.83, "F4": -0.63}, "work_function_eV": {"clean": 5.3, "with_it": 5.81}, "d_band_centre_of_the_bonded_atoms_when_clean_eV": -1.46, "largest_move_of_a_slab_atom_Å": 0.05, "wavenumbers_cm-1": "136i 65 78 86 164 200 231 339 471 537 957 1240", "structure_Å": "F1 0.00 0.00 2.33; B2 0.43 1.29 2.03; F3 0.75 2.02 3.09; F4 -1.73 1.94 2.00; Ru(s) -0.31 -0.51 0.01; Ru(s) 1.03 1.84 0.04; Ru(s) -1.68 1.88 0.01"}}, "notes": ["In RPBE the reactant lies above the free molecule at this structure, so that method's rates here mean little.", "No barrier was sought between the gas and its adsorbed state."], "run_times": ["a search for a fragment's poses with the learned potential PET-MAD (68 atoms): 233 s on 16 vCPUs (AMD EPYC).", "a search for a step's saddles with the learned potential PET-MAD (68 atoms): 1,473 s on 16 vCPUs (Intel Xeon).", "rev-vdW-DF2 search for a saddle and its ends in our DFT code, with the learned potential PET-MAD choosing the steps, 2 runs (68 atoms): 727 to 1,553 s each on 16 vCPUs (AMD EPYC, Intel Xeon).", "rev-vdW-DF2 relaxation of a slab in our DFT code (64 atoms): 29 s on 16 vCPUs (AMD EPYC).", "rev-vdW-DF2 single point on a slab in our DFT code, with a search for lower electronic states, 3 runs (64 to 68 atoms): 16 to 310 s each on 16 vCPUs (AMD EPYC).", "r²SCAN+rVV10 single point on a slab in our DFT code, with a search for lower electronic states, 2 runs (64 to 68 atoms): 130 to 524 s each on 16 vCPUs (AMD EPYC, Intel Xeon).", "optB88-vdW single point on a slab in our DFT code, with a search for lower electronic states, 2 runs (64 to 68 atoms): 32 to 130 s each on 16 vCPUs (AMD EPYC, Intel Xeon).", "RPBE single point on a slab in our DFT code, with a search for lower electronic states, 2 runs (64 to 68 atoms): 24 to 40 s each on 16 vCPUs (AMD EPYC).", "searches for saddles and their ends with a learned potential, and not DFT (68 atoms): 18 s on one shared H100.", "rev-vdW-DF2 force constants of an adsorbate by finite differences in our DFT code (68 atoms): 994 s on 16 vCPUs (Intel Xeon)."]}